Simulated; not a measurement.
{"formula": "SrMn6As4", "space_group": "P-6m2", "property": "band gap", "method": {"name": "HSE06, without phonons or spin–orbit coupling", "program": "dft", "known_error": "In our tests on 44 magnetic insulators of 3d metals, HSE06 missed the measured gap, mostly an edge of absorption, by 0.7 eV on average, and was usually too wide."}, "notes": ["The least direct gap is taken within one spin.", "HSE06's band edges were sought on its k-mesh, at points where the ground state's bands lie at or near their edges, and where its own levels pointed to a narrower gap. So a place that symmetry doesn't fix is usually taken from those bands, and is only rough.", "HSE06 can hold up moments and open a false gap in a compound that is really a metal, as many with one d electron or a mixed valence are.", "Coordinates of k are in the reciprocal axes of the conventional cell.", "The remaining notes are on the crystal's structure and ground state.", "A non-collinear magnetic order, of which none was calculated, may be lower.", "r²SCAN can give a metal moments that are too large, or that the real one lacks, and can choose the wrong order.", "r²SCAN's large moments on Mn made several metals' volumes over 5% too large in our tests."], "structure": {"cell": {"a": 7.546, "c": 3.987}, "sites": [["Sr", "1a", 0, 0, 0], ["Mn", "3j", 0.5418, 0.4582, 0], ["Mn", "3k", 0.2051, 0.7949, 0.5], ["As", "1c", "1/3", "2/3", 0], ["As", "3k", 0.819, 0.181, 0.5]], "relaxed_in": "r²SCAN", "starting_structure": "a calculated one from the Alexandria database"}, "values": {"band_gap_eV": 0.05, "gap_type": "indirect", "valence_top_at": "near k = (0.07, 0.05, 0.5)", "conduction_bottom_at": "M", "least_direct_gap_eV": 0.54, "least_direct_gap_at": "M"}, "ground_state": {"method": "r²SCAN", "program": "dft", "energy_above_hull_meV_per_atom": 120, "band_gap_eV": 0.0, "magnetic_order": "ferrimagnetic"}, "notes_on_the_results": {"notes": ["Both edges belong to the spin of the positive moments."]}, "run_times": {"this_property": ["HSE06 single point with band energies, 2 runs (11 atoms, 112 k-points, spin-polarised): 4.1 min (bands at 5 k-points) and 5.3 min (bands at 10 k-points) on 16 vCPUs (Intel Xeon).", "HSE06 single point (11 atoms, 112 k-points, spin-polarised): 70 s on 16 vCPUs (Intel Xeon).", "Together these used 2.8 vCPU-hours."]}}